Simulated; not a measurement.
{"formula": "MgSc2Se4", "space_group": "Fd-3m", "property": "point defect", "of": {"defect": "Li on Mg's site"}, "method": {"name": "DD-RSH-CAM supercell at one k-point, with the atoms held where r²SCAN left them after a search in PBEsol, and corrected for its size", "program": "VASP 6.6.1, with our DFT code for the band gap and the permittivities, and pydefect 0.10.1 for the correction", "known_error": "Four deep acceptors' levels were 0.4 to 1.2 eV deeper than measured."}, "notes": ["Charges from +1 to −1 were calculated, in a supercell of 56 atoms whose images lie 11.2 Å apart. There, at one mean-value k-point, away from Γ, VASP relaxed nine defect structures with PBEsol, and then, with r²SCAN, the best at each charge that the defect held. A relaxation stops, often at its first step in the second functional, once it is predicted to gain under 4 meV more in the first or 8 meV in the second, and that gain is counted. One that runs out of steps may have up to 50 meV left. The size correction (after Kumagai and Oba) uses a static permittivity of 14.6.", "This Li has no valence electron left to give once the defect's charge is −1, so at +1 the further holes are on the host's atoms. Only the nearest neighbours are listed, so longer bonds may be left out.", "The remaining notes are on the crystal's structure and ground state.", "The gap in r²SCAN is typically 20 to 30% too narrow, by our tests."], "caution": "Some of these results are doubtful; see the notes after them.", "values": {"host_band_gap_eV": 2.48, "stable_charges": [1, -1], "further_charges_may_be_stable": true, "transition_levels": [{"charges": "+1/-1", "above_valence_band_eV": 0.31, "below_conduction_band_eV": 2.17}]}, "structure": {"origin_choice": 2, "cell": {"a": 11.176}, "sites": [["Mg", "8a", 0.125, 0.125, 0.125], ["Sc", "16d", 0.5, 0.5, 0.5], ["Se", "32e", 0.2575, 0.2575, 0.2575]], "relaxed_in": "r²SCAN", "starting_structure": "a calculated one from the Materials Project"}, "ground_state": {"method": "r²SCAN", "program": "our DFT code", "energy_above_hull_meV_per_atom": 0, "magnetic_order": "none"}, "notes_on_the_results": {"notes": ["VASP then ran DD-RSH-CAM on three of the defect's structures and on the perfect cell, with the atoms held. Those are the states that were stable in r²SCAN or might become so, and the hybrid hasn't tested any other charge. The valence-band top is the perfect cell's highest level, moved by r²SCAN's step from its k-point to the true top, and the gap of 2.5 eV is DD-RSH-CAM's by our DFT code. DD-RSH-CAM's share of exact exchange falls from 100% at short range to 15% at long range, which is the inverse of the crystal's electronic permittivity, and is half way between at 0.4 Å.", "As the Fermi level rises through the gap, the defect's charge goes from +1 to −1. (+1/−1) lies 0.31 eV above the valence-band top and 2.17 eV below the conduction-band bottom. It takes more than one electron at once (negative U), and there the charge 0 lies 0.26 eV higher by a hydrogen-like estimate.", "Counting from the valence-band top, the study from r²SCAN's energies, in HSE06's gap of 2.0 eV, has (0/−1) shallow, about 0.057 eV from the valence-band top by a hydrogen-like model.", "At a charge of −1, it has 4 Se at 2.54 to 2.58 Å, where Mg had 4 Se at 2.57 Å. At a charge of +1, it has 4 Se at 2.49 to 2.63 Å, where Mg had 4 Se at 2.57 Å, and 2 Se atoms have moved 0.8 Å off their sites, and two Se have formed a bond of 2.41 Å.", "In DD-RSH-CAM some of the charge is in a band at a charge of 0, so that state is left out.", "A charge of 0 came out stable in r²SCAN, and here its energy is only an estimate, so the level that skips it may be false.", "The remaining notes are on the crystal's structure and ground state.", "Learned potentials relaxed some other structures of this formula and put them higher, and DFT didn't calculate them, so one may still be lower."]}, "run_times": {"this_property": ["Our DFT code, r²SCAN DFPT permittivity and Born charges with their ground state (14 atoms, 4×4×4 k-mesh, further k-points of its own for the field's response): 20 s on 16 vCPUs (AMD EPYC).", "Our DFT code, RPA@r²SCAN dielectric matrix at one q-point with its ground state (14 atoms, 1 k-point, 1,456 empty bands, 150 eV screening cutoff): 26 s on 16 vCPUs (AMD EPYC).", "Our DFT code, DD-RSH-CAM single point (14 atoms, 3×3×3 k-mesh): 30 s on 16 vCPUs (AMD EPYC).", "Our DFT code, r²SCAN single point (14 atoms, 3×3×3 k-mesh): 5 s on 4 vCPUs (AMD EPYC 9R45).", "Our DFT code, HSE06 single point (14 atoms, 3×3×3 k-mesh): 29 s on 16 vCPUs (AMD EPYC).", "Our DFT code, r²SCAN single point with band energies (14 atoms, 4×4×4 k-mesh, bands at 4 k-points): 10 s on 4 vCPUs (AMD EPYC).", "Our DFT code, r²SCAN DFPT Γ-point phonons, permittivity and Born charges with their ground state (14 atoms, 4×4×4 k-mesh, further k-points of its own for the field's response): 1.8 min on 4 vCPUs (AMD EPYC 9R45).", "pydefect, finite-size charge corrections, 10 runs: 2 to 3 s each on 4 vCPUs (AMD EPYC), summing to 28 s.", "Its runs, timed or not, include those on the perfect crystal, and the semilocal search for the defect's structures."]}}